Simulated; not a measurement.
{"formula": "LiPd4HgP", "space_group": "P4/mmm", "property": "orbital make-up of the electronic states", "method": {"name": "r²SCAN, with Löwdin's projections of the states", "program": "our DFT code", "known_error": "In our tests on 61 crystals, our DFT code and VASP agreed within 0.05 eV on a centre and 1 point on a share nine times in ten, but another choice of orbitals often changes a share by 10 to 60% of itself, and typically moves a centre by 0.1 eV, or by 0.3 for an early metal's d and 0.7 for a metal's p."}, "notes": ["Our DFT code projects the states on free atoms' orbitals, made orthogonal by Löwdin's method, and our own script averages over energy, so counts and shares are approximate.", "A shell's centre is the mean energy of the middle 80% of its filled states, over all its element's atoms, and its marks are the means around their 10% and 90% points. Its count includes its share of the bonds, so a formally empty shell has one too.", "Energies are from the Fermi level, and states are counted down to −12 eV, or −17 for Hg 5d and P 3p. A shell may have gaps between its marks, so its centre is a mean and needn't be a level. Weight in a distant band can pull a mark far out, and the centre too.", "Densities of states are of both spins, and are converged to about 5%, except beside narrow peaks and in dips. Those at the Fermi level are averaged over about 0.1 eV, so beside a steep edge they take in its tail.", "The rest of the states lies in shells that aren't named, such as most elements' outer s, or in no orbital, as between the atoms. Most metals' empty p shells aren't projected on, so their neighbours' counts and shares take in part of that weight.", "These states are calculated without spin–orbit coupling, which would split Hg 5d."], "values": {"filled_shells": {"Pd 4d": {"electrons_per_atom": 9.3, "centre_eV": -3.14, "lower_mark_eV": -5.4, "upper_mark_eV": -1.5}, "Hg 5d": {"electrons_per_atom": 9.9, "centre_eV": -7.6, "lower_mark_eV": -7.8, "upper_mark_eV": -6.5}, "P 3p": {"electrons_per_atom": 3.5, "centre_eV": -5.43, "lower_mark_eV": -6.9, "upper_mark_eV": -1.0}}, "states_at_the_fermi_level_per_eV_per_atom": 0.23, "mean_states_per_eV_per_atom_in_ranges_from_the_fermi_level": {"−1.5 to 0 eV": 0.44, "−0.3 to 0 eV": 0.2, "0 to 0.3 eV": 0.22, "0 to 1.5 eV": 0.37}, "shares_at_the_fermi_level_percent": {"Pd 4d": 37, "P 3p": 26, "Hg 5d": 1, "the rest": 36}, "states_at_the_fermi_level_per_eV_per_atom_of_its_element": {"Pd 4d": 0.15, "Hg 5d": 0.018, "P 3p": 0.41}}, "structure": {"cell": {"a": 3.947, "c": 6.967}, "sites": [["Li", "1a", 0, 0, 0], ["Pd", "4i", 0, 0.5, 0.2998], ["Hg", "1c", 0.5, 0.5, 0], ["P", "1b", 0, 0, 0.5]], "relaxed_in": "r²SCAN", "starting_structure": "a calculated one, made by putting other elements into a structure from the Materials Project or the Crystallography Open Database and relaxing it with the learned potential PET-OMat"}, "ground_state": {"method": "r²SCAN", "program": "our DFT code", "energy_above_hull_meV_per_atom": 19, "magnetic_order": "none"}, "notes_on_the_results": {"notes": ["Within 1.5 eV of the Fermi level the density of states, per eV and atom and averaged over about 0.1 eV, is highest (1.12) at the lower end of that range. Within 1.5 eV of the Fermi level it is lowest (0.20) at −0.20 eV."]}, "run_times": {"this_property": ["Our DFT code, r²SCAN single point with density of states (7 atoms, 405 k-points, 2,890-point k-mesh for the density of states): 46 s on 4 vCPUs (Intel Xeon)."]}}